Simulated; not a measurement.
{"formula": "Zr2FeGe2", "space_group": "C2/m", "property": "altermagnetism and spin splitting", "method": {"name": "r²SCAN", "program": "dft", "known_error": "Its classing of a given order agreed with a second analysis for all 137 antiferromagnets in our tests, so it is as sure as the calculated order and structure."}, "notes": ["In the calculated order, spins are opposed in half of the Fe–Fe pairs at 3.09 Å and in all at 3.96 Å. The real crystal's pattern can be another.", "The remaining notes are on the crystal's structure and ground state.", "r²SCAN puts the magnetic metals Cr, Fe and Co too low in energy beside many of their compounds, so one that has been made can seem unstable, most of all where that element is among its competing phases.", "A non-collinear magnetic order, of which none was calculated, may be lower.", "r²SCAN can give a metal moments that are too large, or that the real one lacks, and can choose the wrong order."], "caution": "The crystal's structure or ground state is in some doubt; see the notes after the results.", "values": {"is_altermagnet": false, "largest_spin_moment_within_a_sphere_μB": 2.23}, "structure": {"cell": {"a": 10.131, "b": 3.964, "c": 9.761, "beta": 118.18}, "sites": [["Zr", "4i", 0.0045, 0, 0.328], ["Zr", "4i", 0.1875, 0, 0.1012], ["Fe", "4i", 0.286, 0, 0.6345], ["Ge", "4i", 0.3535, 0, 0.4242], ["Ge", "4i", 0.479, 0, 0.1204]], "relaxed_in": "r²SCAN", "starting_structure": "a calculated one, made by putting other elements into a structure from the Materials Project or the Crystallography Open Database and relaxing it with the learned potential PET-OMat"}, "ground_state": {"method": "r²SCAN", "program": "dft", "energy_above_hull_meV_per_atom": 37, "magnetic_order": "antiferromagnetic"}, "notes_on_the_results": {"notes": ["It isn't an altermagnet, since a translation takes one spin's atoms to the other's, which makes the two spins' bands the same at every k-point. None of the orders that were searched is one.", "The remaining notes are on the crystal's structure and ground state.", "Against the structure on which the magnetic orders were first compared, the lowest one's relaxation strains the crystal by up to 2.3% and shifts atoms by up to 0.07 Å."]}}